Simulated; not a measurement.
{"material": "amorphous Al₃O₃N", "defect": "holes trapped by the film itself, singly and as a closed-shell pair", "method": "These results are calculated by density functional theory, in the hybrid HSE06 unless a key names another functional. The film is modelled by 6 periodic cells, with no surface, which were chosen from 12 for a low energy and a wide gap. First the learned potential PET-MAD-S 1.6 quenched them from the melt at about 60 K/ps, with springs to keep hot anions from pairing. r²SCAN then aged each by keeping whichever of over 100 local disturbances lowered it, and r²SCAN+rVV10 relaxed it to zero stress. Plain r²SCAN then relaxed its atoms once more. Each site is one cell, with the deepest trap that was found in it at each charge. A pair can lie elsewhere than a single carrier, or switch several bonds, so U needn't be one trap's. Our plane-wave PAW DFT code relaxed each charge at fixed volume and spin, first in r²SCAN (500 eV) from distorted starts and from the neighbouring charges' structures, and then in HSE06 (450 eV) from the best of those, at the k-point (¼, ¼, ¼), with Γ too for the band edges. Spin–orbit coupling and zero-point motion are left out. Charged cells have Kumagai and Oba's correction, and vertical levels that of Gake et al., both in our own code, with the film's dielectric constants from perturbation theory in r²SCAN, at Γ in one to three of its cells.", "known_error": "In our tests, mostly on vacancies, H and main-group guests in oxides and nitrides, a site's thermodynamic level in HSE06 moved by 0.05 eV in VASP at the same structures (root mean square), by 0.2 in a cell four times as large, and by 0.2 with 60% more starts, which moved a mean of six sites by 0.1. Most hardly moved, and a few by 1 eV or more. Those starts moved HSE06's vertical levels by 0.4 eV, and formation energies in both HSE06 and r²SCAN by 0.2, apart from two sites in Si₃N₄. Where we compared them, HSE06's gaps of such cells lay from about 1.5 eV under measured ones (SiO₂ and AlN) to about 1 over (Nb₂O₅), so whether a level near an edge is in a real film's gap isn't settled.", "check_against_measurements": "We found no measured level of an identified defect in an amorphous nitride. In HSE06, eleven vertical levels in amorphous oxides were 0.9 eV from measured absorption, photoemission and detrapping energies (root mean square), which misses our bar of 0.6, though an absorption also has the attraction that these leave out. The error in a change was 1.2 eV, against 2.1 for predicting none. HSE06's thermodynamic levels in two silicate glasses failed against redox potentials in melts: under 80% of pairs were in order, and changes were worse than predicting none. A melt compensates each charge and these cells don't, and the errors follow the defect's charge, by about 1 eV for each unit.", "definitions": "A level is the Fermi level at which two relaxed charges are equal in energy, whatever barrier lies between them. A vertical level keeps the atoms of its first charge, and has no attraction between electron and hole. Each method's edges are its own highest filled and lowest empty levels of the same cell with nothing added. They can be tail states, and they and the film's own traps can lie on the miscoordinated atoms that a fast quench leaves. U is the level at which a charge gains an electron less that at which it loses one. A carrier counts as spread if under about half of it lies in a sphere of 15 atoms' volume. So small a cell can't hold a shallow, hydrogen-like state. A state with no unpaired electron is spin-restricted. Each method has its own state of each charge, which is the lowest that it found, except that one with a spread carrier has to be 0.7 eV lower to count. Charges that weren't tried can be lower, as the film itself can trap further carriers. A bond is any contact within 0.45 Å of the covalent radii's sum that no third atom bridges at over 80°.", "charges_tried": ["+2", "+1", "0"], "sites": 6, "levels": [{"charges": "+2/+1", "above_valence_edge_in_hse06_ev": {"mean": 1.09, "standard_deviation": 0.56, "sites": 6}, "below_conduction_edge_in_hse06_ev": {"mean": 3.48, "standard_deviation": 0.33, "sites": 6}, "above_valence_edge_by_site_in_hse06_ev": [1.53, 0.9, 1.83, 0.99, 1.1, 0.2], "above_valence_edge_in_r2scan_ev": {"mean": 0.22, "standard_deviation": 0.53, "sites": 6}}, {"charges": "+1/0", "above_valence_edge_in_hse06_ev": {"mean": 0.97, "standard_deviation": 0.38, "sites": 6}, "below_conduction_edge_in_hse06_ev": {"mean": 3.6, "standard_deviation": 0.28, "sites": 6}, "above_valence_edge_by_site_in_hse06_ev": [1.35, 1.46, 0.99, 0.65, 0.89, 0.49], "above_valence_edge_in_r2scan_ev": {"mean": 0.37, "standard_deviation": 0.36, "sites": 6}}, {"charges": "+2/0", "above_valence_edge_in_hse06_ev": {"mean": 1.03, "standard_deviation": 0.41, "sites": 6}, "below_conduction_edge_in_hse06_ev": {"mean": 3.54, "standard_deviation": 0.18, "sites": 6}, "above_valence_edge_by_site_in_hse06_ev": [1.44, 1.18, 1.41, 0.82, 1.0, 0.34], "above_valence_edge_in_r2scan_ev": {"mean": 0.3, "standard_deviation": 0.38, "sites": 6}}], "vertical_levels": [{"from_charge": "+1", "to_charge": "0", "above_valence_edge_in_hse06_ev": {"mean": 2.72, "standard_deviation": 0.63, "sites": 6}, "below_conduction_edge_in_hse06_ev": {"mean": 1.85, "standard_deviation": 0.38, "sites": 6}, "above_valence_edge_by_site_in_hse06_ev": [3.07, 3.53, 2.96, 2.5, 2.57, 1.68]}], "u_by_charge_in_hse06_ev": {"+1": {"mean": -0.12, "standard_deviation": 0.49, "sites": 6}}, "states_in_hse06": [{"charge": "+2", "sites_by_where_its_carriers_lie": {"bound": 6}, "sites_where_it_is_the_lowest_of_the_charges_tried_somewhere_in_the_gap": 6, "sites_by_unpaired_electrons": {"0": 6}, "sites_with_a_new_bond_between_anions": {"N–O": 3, "N–N": 3}}, {"charge": "+1", "sites_by_where_its_carriers_lie": {"bound": 6}, "sites_where_it_is_the_lowest_of_the_charges_tried_somewhere_in_the_gap": 2, "sites_by_unpaired_electrons": {"1": 6}, "sites_by_element_with_most_spin": {"N": 6}}, {"charge": "0", "sites_where_it_is_the_lowest_of_the_charges_tried_somewhere_in_the_gap": 6, "sites_by_unpaired_electrons": {"0": 6}}], "film": {"cells": 6, "atoms_in_a_cell": {"Al": 48, "N": 16, "O": 48}, "atoms_of_all_its_cells_by_number_of_bonds_in_r2scan": {"Al": {"4": 186, "5": 93, "6": 9}, "N": {"3": 4, "4": 92}, "O": {"2": 8, "3": 255, "4": 25}}, "density_in_r2scan_rvv10_g_per_cm3": 3.16, "static_dielectric_constant_in_r2scan": 9.03, "electronic_dielectric_constant_in_r2scan": 3.19, "gap_in_hse06_ev": 4.57, "gap_in_r2scan_ev": 3.68}, "run_times": ["a batch of r²SCAN relaxations in our DFT code, 56 runs (112 atoms): 9 to 330 s each on 16 vCPUs (AMD EPYC).", "a batch of r²SCAN single points in our DFT code, 6 runs (112 atoms): 9 to 14 s each on 16 vCPUs (AMD EPYC).", "a batch of HSE06 relaxations in our DFT code, 35 runs (112 atoms): 50 to 2,528 s each on 16 vCPUs (AMD EPYC).", "a batch of HSE06 single points in our DFT code, 12 runs (112 atoms): 21 to 103 s each on 16 vCPUs (AMD EPYC)."]}